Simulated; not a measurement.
{"title": "Bi in place of P, by its depth in InP(110)", "sort": "surface segregation", "process": "epitaxy on InP from the vapour, or its doping, pretreatment or contamination", "equation": "Bi (deep) + P (shallow) → Bi (shallow) + P (deep)", "surface": "InP(110): unreconstructed, and the face of cleavage rather than the usual one of growth. It is clean.", "series": [{"series": "surface segregation, as the dopant changes (its sublattice: anion sites; crystal: InP; face: (110); cover: none)", "what_changes": "the dopant", "here": "Bi"}, {"series": "surface segregation, as the face changes (dopant: Bi; its sublattice: anion sites; crystal: InP; cover: none)", "what_changes": "the face", "here": "(110)"}, {"series": "surface segregation, as the crystal changes (dopant: Bi; its sublattice: anion sites; face: (110); cover: none)", "what_changes": "the crystal", "here": "InP"}], "method": {"slab": "The slab has 9 atomic layers, and was built at the bulk's r²SCAN+rVV10 lattice constants. Its lowest layer is held, as is the underside's ending of H. The top's reconstruction and cover were chosen, and weren't tested against others. The dopant was relaxed from the lattice's sites. No other form, such as an interstitial, was searched for. For this record DFT relaxed all but the 24 held atoms of the slab's 120 (BiIn₅₄P₅₃H₁₂), in a periodic cell of 12.49 by 11.77 Å at 90° (1.47 nm²) that is 30 Å high.", "dft": "Plane-wave PAW DFT in our DFT code, with a cutoff of 510 eV (around which the plane waves fade out), a 2×2 mesh of k-points shifted from Γ by 0.5 and 0.5 of a step, Gaussian smearing of 0.02 eV and a dipole correction. Structures were converged on r²SCAN+rVV10's own forces, to 0.03 eV/Å unless a doubt says otherwise, by our optimiser, in which a learned potential only chooses the next point. Each energy is then a single point with a search for lower electronic states, magnetic ones included. The values in HSE06-D3(BJ), rev-vdW-DF2, RPBE and ωB97M-V are such single points on r²SCAN+rVV10's structures, and not those methods' own minima or saddles. RPBE has no dispersion term, so can put a state that dispersion binds, as it does a large adsorbed molecule, far too high.", "search": "Each slab was relaxed by DFT from the built lattice, with no search for rebuilt forms, so a lower form may exist."}, "known_errors": ["This sort of step missed our check against measurements. Against 6 measured segregation enthalpies on Si(001) and Ge(001), r²SCAN+rVV10 was off by 0.29 eV on average (53% of their mean size), and too low in 4. On the same structures the error was 0.30 eV (53%) in HSE06-D3(BJ), 0.26 eV (47%) in rev-vdW-DF2, 0.28 eV (51%) in RPBE. Of 9 differences over 0.3 eV between those cases, r²SCAN+rVV10 had the right sign in 8, and was off by 0.39 eV (72%) on average. The references are all one laboratory's, from growth that may not have reached equilibrium, and no compound was checked.", "On our structures, mostly of non-metals, VASP's single points repeated 133 of r²SCAN+rVV10's barriers to 0.008 eV on average (1% of their mean size), and 159 reaction energies to 0.012 eV (1%). A finer k-mesh moved such values by under 0.01 eV on average (under 1%), and by 0.17 eV at most.", "Segregation energies can depend more on the k-mesh than that average, where the dopant gives a carrier. A dopant can also give its carrier to the surface's own states, and its energy then needn't have levelled off by the deep reference's layer.", "Energies are electronic ones, extrapolated to no smearing, with no zero-point, thermal or entropy terms and no spin–orbit coupling. They hold for this slab and coverage, and the slab's size wasn't varied for this case."], "values": [{"quantity": "segregation energy to the top atomic layer", "definition": "The neutral slab's energy with the Bi atom there, less that with it in the sixth atomic layer, so it's negative where the shallower site is favoured. There is one Bi atom to 147 Å² of the face, so neither state is the dilute bulk's.", "eV": {"r²SCAN+rVV10": -1.11, "HSE06-D3(BJ)": -1.01, "rev-vdW-DF2": -1.12, "RPBE": -1.19, "ωB97M-V": -1.05}, "agreement": "The slab's 4 methods with dispersion agree on the sign, and span 0.11 eV, or 10% of r²SCAN+rVV10's value. RPBE, without dispersion, has the same sign as r²SCAN+rVV10."}, {"quantity": "segregation energy to the second atomic layer", "definition": "As for the value before, at this site.", "eV": {"r²SCAN+rVV10": -0.16, "HSE06-D3(BJ)": -0.11, "rev-vdW-DF2": -0.19, "RPBE": -0.18, "ωB97M-V": -0.11}, "agreement": "The slab's 4 methods with dispersion agree on the sign, and span 0.08 eV, or 50% of r²SCAN+rVV10's value. RPBE, without dispersion, has the same sign as r²SCAN+rVV10."}, {"quantity": "segregation energy to the third atomic layer", "definition": "As for the value before, at this site.", "eV": {"r²SCAN+rVV10": -0.17, "HSE06-D3(BJ)": -0.16, "rev-vdW-DF2": -0.17, "RPBE": -0.19, "ωB97M-V": -0.17}, "agreement": "The slab's 4 methods with dispersion agree on the sign, and span 0.01 eV, or 6% of r²SCAN+rVV10's value. RPBE, without dispersion, has the same sign as r²SCAN+rVV10."}, {"quantity": "segregation energy to the fourth atomic layer", "definition": "As for the value before, at this site.", "eV": {"r²SCAN+rVV10": -0.03, "HSE06-D3(BJ)": -0.03, "rev-vdW-DF2": -0.03, "RPBE": -0.02, "ωB97M-V": -0.02}, "agreement": "The slab's 4 methods with dispersion agree on the sign, and span 0.01 eV."}], "states": {"about": "All of these are r²SCAN+rVV10's, unless a key names another method. An atom's number is its place in the cell, and a bonded neighbour is any atom within about 1.3 times the sum of the covalent radii, which at a saddle can be a mere contact. A slab's gap and edges are those of the whole thin slab at its k-points, surface states and underside included, so they aren't the material's own. Those points omit Γ, so they can overstate even the slab's gap, and serve only to compare states. The dipole is the whole cell's, and is positive where its positive end is on top.", "each": [{"state": "Bi in the top atomic layer", "formula": "BiIn₅₄P₅₃H₁₂", "forms_relaxed_by_dft": 1, "bonded_neighbours_Å": {"Bi4": "In7 2.83, In8 2.83, In16 2.94"}, "bader_charges_e": {"Bi4": -0.27}, "gap_eV": {"r²SCAN+rVV10": 1.87, "HSE06-D3(BJ)": 2.26}, "band_edges_from_the_vacuum_eV": {"r²SCAN+rVV10": {"highest_filled": -5.44, "lowest_empty": -3.57}, "HSE06-D3(BJ)": {"highest_filled": -5.62, "lowest_empty": -3.36}}, "dipole_e_Å": 0.05, "positions_Å": "Bi4 2.08 4.05 24.82; In7 -0.10 5.48 23.72; In8 4.27 5.48 23.72; In16 2.08 2.87 22.13"}, {"state": "Bi in the second atomic layer", "formula": "BiIn₅₄P₅₃H₁₂", "forms_relaxed_by_dft": 1, "bonded_neighbours_Å": {"Bi20": "In22 2.81, In23 2.81, In8 2.81, In32 2.84"}, "bader_charges_e": {"Bi20": -0.5}, "gap_eV": {"r²SCAN+rVV10": 1.77, "HSE06-D3(BJ)": 2.15}, "band_edges_from_the_vacuum_eV": {"r²SCAN+rVV10": {"highest_filled": -5.46, "lowest_empty": -3.69}, "HSE06-D3(BJ)": {"highest_filled": -5.64, "lowest_empty": -3.48}}, "dipole_e_Å": -0.01, "positions_Å": "In8 4.16 5.05 23.97; Bi20 4.16 7.24 22.21; In22 1.91 8.92 22.17; In23 6.41 8.92 22.17; In32 4.16 5.70 19.82"}, {"state": "Bi in the third atomic layer", "formula": "BiIn₅₄P₅₃H₁₂", "forms_relaxed_by_dft": 1, "bonded_neighbours_Å": {"Bi28": "In32 2.81, In31 2.81, In40 2.81, In16 2.86"}, "bader_charges_e": {"Bi28": -0.55}, "gap_eV": {"r²SCAN+rVV10": 1.78, "HSE06-D3(BJ)": 2.16}, "band_edges_from_the_vacuum_eV": {"r²SCAN+rVV10": {"highest_filled": -5.47, "lowest_empty": -3.69}, "HSE06-D3(BJ)": {"highest_filled": -5.65, "lowest_empty": -3.48}}, "dipole_e_Å": -0.05, "positions_Å": "In16 2.08 2.70 22.47; Bi28 2.08 4.23 20.06; In31 -0.16 5.92 19.91; In32 4.32 5.92 19.91; In40 2.08 2.73 17.69"}, {"state": "Bi in the fourth atomic layer", "formula": "BiIn₅₄P₅₃H₁₂", "forms_relaxed_by_dft": 1, "bonded_neighbours_Å": {"Bi44": "In32 2.79, In47 2.79, In46 2.79, In56 2.80"}, "bader_charges_e": {"Bi44": -0.52}, "gap_eV": {"r²SCAN+rVV10": 1.77, "HSE06-D3(BJ)": 2.16}, "band_edges_from_the_vacuum_eV": {"r²SCAN+rVV10": {"highest_filled": -5.46, "lowest_empty": -3.69}, "HSE06-D3(BJ)": {"highest_filled": -5.64, "lowest_empty": -3.48}}, "dipole_e_Å": -0.04, "positions_Å": "In32 4.16 5.65 20.14; Bi44 4.16 7.26 17.86; In46 1.90 8.90 17.88; In47 6.42 8.90 17.88; In56 4.16 5.64 15.58"}, {"state": "Bi in the sixth atomic layer", "formula": "BiIn₅₄P₅₃H₁₂", "forms_relaxed_by_dft": 1, "bonded_neighbours_Å": {"Bi68": "In70 2.79, In71 2.79, In80 2.79, In56 2.79"}, "bader_charges_e": {"Bi68": -0.53}, "gap_eV": {"r²SCAN+rVV10": 1.78, "HSE06-D3(BJ)": 2.17}, "band_edges_from_the_vacuum_eV": {"r²SCAN+rVV10": {"highest_filled": -5.47, "lowest_empty": -3.69}, "HSE06-D3(BJ)": {"highest_filled": -5.65, "lowest_empty": -3.48}}, "dipole_e_Å": -0.03, "positions_Å": "In56 4.16 5.64 16.01; Bi68 4.16 7.26 13.74; In70 1.90 8.89 13.69; In71 6.42 8.89 13.69; In80 4.16 5.65 11.46"}]}, "run_times": ["r²SCAN+rVV10 relaxation in our DFT code, with the learned potential PET-MAD choosing the steps, 5 runs (120 atoms): 106 to 178 s each on 16 vCPUs (AMD EPYC).", "r²SCAN+rVV10 single point in our DFT code, with a search for lower electronic states, 5 runs (120 atoms): 197 to 943 s each on 16 vCPUs (AMD EPYC, Intel Xeon).", "rev-vdW-DF2 single point in our DFT code, with a search for lower electronic states, 5 runs (120 atoms): 97 to 431 s each on 16 vCPUs (AMD EPYC, Intel Xeon).", "RPBE single point in our DFT code, with a search for lower electronic states, 5 runs (120 atoms): 83 to 221 s each on 16 vCPUs (AMD EPYC, Intel Xeon).", "HSE06-D3(BJ) single point in our DFT code, with a search for lower electronic states, 5 runs (120 atoms): 28 to 31 s each on one H100.", "ωB97M-V single point in our DFT code, with a search for lower electronic states, 5 runs (120 atoms): 91 to 99 s each on one H100."]}